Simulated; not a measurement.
{"material": "amorphous Be₀.₈La₀.₂O₁.₁ on GaN", "family": "amorphous insulators on GaN and silicon carbide", "design": {"channel": "GaN", "host": "Be", "guest": "La", "share": 0.2, "nitrogen": 0}, "what": "one periodic stack of amorphous Be₀.₈La₀.₂O₁.₁ and GaN(0001), with two interfaces", "formula": "Be56Ga120La14H18N120O86", "method": "Quenched from the melt with the learned potential PET-MAD, and partly relaxed in r²SCAN with the channel's inner planes held. The barriers use this stack's line-up, HSE06 edges for the channel, and dielectric-dependent PBE0 edges for the vibrating glass. The channel is two mirrored halves, whose backs are capped with hydrogen and face each other across a gap.", "check_against_measurements": {"summary": "Barriers for holes were compared with 18 photoemission values from three groups, mostly of simple oxides on GaN. A change of insulator within one group's values was 0.63 eV off, against 1.03 eV for predicting no change, but among the metal oxides alone it was hardly better than predicting no change. Barriers for electrons failed the same check (1.6 eV off, no better than no change), and oxynitrides, the interface's own dipole and the other properties are unchecked.", "properties": {"barrier for holes": {"bar": "missed, with an error in a change of 0.63 eV, where 0.5 was allowed and predicting no change gives 1.03", "least_change_taken_as_resolved": "0.65 eV"}}, "failed": {"barrier for electrons": "an error in a change of 1.63 eV, against a bar of 0.50 and 1.60 for predicting no change"}}, "known_limit": "Against 12 measured cases on GaN and SiC, ten of this method's conduction edges were within about 0.8 eV, as often high as low. MgO's was about 3 eV too low, and that of an oxide of Al and Ti 1.5 eV too high. So a change in the barrier for electrons between insulators was no better than predicting none.", "caveats": ["By our own rule, a cell is partly crystallised if its cations' strongest Bragg peak is over half a perfect crystal's. Glassy ones have 0.15 to 0.4 of it, and some lie between.", "The hybrid's gaps of these glasses can miss those of real films by about 2 eV either way. Silica's is 9.9 eV against a measured 8.9 (Afanas'ev and Stesmans, 2000), and MgO's barriers on GaN are 2.3 eV for holes and 0.1 for electrons, against a measured 1.2 and 2.8 (Supardan and colleagues, 2019)."], "quench_ps": 14.1, "partly_crystallised": false, "strongest_bragg_peak_of_the_cations": 0.114, "barriers_ev": {"electrons": 2.412, "holes": 1.486}, "r2scan_gap_at_one_k_point_ev": 2.431, "largest_force_left_ev_angstrom": 0.073, "structure_from_learned_potential": {"lattice_angstrom": [[9.567, 5.524, 0.0], [-9.567, 5.524, 0.0], [0.0, 0.0, 46.198]], "sites_fractional": [["Ga", 0.0051, 0.5033, 0.6053], ["Ga", 0.1716, 0.8308, 0.6062], ["Ga", 0.0008, 0.9891, 0.6124], ["Ga", 0.1717, 0.3322, 0.6075], ["Ga", 0.3316, 0.6645, 0.6056], ["Ga", 0.3375, 0.1677, 0.604], ["Ga", 0.5005, 0.4986, 0.6077], ["Ga", 0.6653, 0.823, 0.6077], ["Ga", 0.5059, 0.9965, 0.6051], ["Ga", 0.6719, 0.3387, 0.6036], ["Ga", 0.8375, 0.6623, 0.6072], ["Ga", 0.8327, 0.1644, 0.6108], ["N", 0.1695, 0.6669, 0.591], ["N", 0.3378, 0.9999, 0.5929], ["N", 0.1619, 0.1595, 0.5947], ["N", 0.3356, 0.4981, 0.5927], ["N", 0.5023, 0.828, 0.5927], ["N", 0.5029, 0.3367, 0.5918], ["N", 0.6695, 0.6601, 0.5935], ["N", 0.8351, 0.9962, 0.5968], ["N", 0.6706, 0.1667, 0.5934], ["N", 0.8404, 0.5022, 0.5909], ["N", 0.004, 0.8313, 0.594], ["N", 0.0017, 0.33, 0.5953], ["Ga", 0.1669, 0.6668, 0.55], ["Ga", 0.3337, 0.9995, 0.5507], ["Ga", 0.1644, 0.1649, 0.5518], ["Ga", 0.3338, 0.4995, 0.5509], ["Ga", 0.5004, 0.8321, 0.5507], ["Ga", 0.5005, 0.3348, 0.5502], ["Ga", 0.6669, 0.6653, 0.5513], ["Ga", 0.8344, 0.9999, 0.5529], ["Ga", 0.668, 0.1666, 0.551], ["Ga", 0.8348, 0.5014, 0.5499], ["Ga", 0.0004, 0.8336, 0.5517], ["Ga", 0.9998, 0.3323, 0.552], ["N", 0.0, 0.5, 0.5373], ["N", 0.1667, 0.8333, 0.5373], ["N", 0.0, 0.0, 0.5373], ["N", 0.1667, 0.3333, 0.5373], ["N", 0.3333, 0.6667, 0.5373], ["N", 0.3333, 0.1667, 0.5373], ["N", 0.5, 0.5, 0.5373], ["N", 0.6667, 0.8333, 0.5373], ["N", 0.5, 0.0, 0.5373], ["N", 0.6667, 0.3333, 0.5373], ["N", 0.8333, 0.6667, 0.5373], ["N", 0.8333, 0.1667, 0.5373], ["Ga", 0.0, 0.5, 0.4949], ["Ga", 0.1667, 0.8333, 0.4949], ["Ga", 0.0, 0.0, 0.4949], ["Ga", 0.1667, 0.3333, 0.4949], ["Ga", 0.3333, 0.6667, 0.4949], ["Ga", 0.3333, 0.1667, 0.4949], ["Ga", 0.5, 0.5, 0.4949], ["Ga", 0.6667, 0.8333, 0.4949], ["Ga", 0.5, 0.0, 0.4949], ["Ga", 0.6667, 0.3333, 0.4949], ["Ga", 0.8333, 0.6667, 0.4949], ["Ga", 0.8333, 0.1667, 0.4949], ["N", 0.1667, 0.6667, 0.481], ["N", 0.3333, 1.0, 0.481], ["N", 0.1667, 0.1667, 0.481], ["N", 0.3333, 0.5, 0.481], ["N", 0.5, 0.8333, 0.481], ["N", 0.5, 0.3333, 0.481], ["N", 0.6667, 0.6667, 0.481], ["N", 0.8333, 1.0, 0.481], ["N", 0.6667, 0.1667, 0.481], ["N", 0.8333, 0.5, 0.481], ["N", 0.0, 0.8333, 0.481], ["N", 1.0, 0.3333, 0.481], ["Ga", 0.1667, 0.6667, 0.4387], ["Ga", 0.3333, 1.0, 0.4387], ["Ga", 0.1667, 0.1667, 0.4387], ["Ga", 0.3333, 0.5, 0.4387], ["Ga", 0.5, 0.8333, 0.4387], ["Ga", 0.5, 0.3333, 0.4387], ["Ga", 0.6667, 0.6667, 0.4387], ["Ga", 0.8333, 1.0, 0.4387], ["Ga", 0.6667, 0.1667, 0.4387], ["Ga", 0.8333, 0.5, 0.4387], ["Ga", 0.0, 0.8333, 0.4387], ["Ga", 1.0, 0.3333, 0.4387], ["N", 0.0, 0.5, 0.4248], ["N", 0.1667, 0.8333, 0.4248], ["N", 0.0, 0.0, 0.4248], ["N", 0.1667, 0.3333, 0.4248], ["N", 0.3333, 0.6667, 0.4248], ["N", 0.3333, 0.1667, 0.4248], ["N", 0.5, 0.5, 0.4248], ["N", 0.6667, 0.8333, 0.4248], ["N", 0.5, 0.0, 0.4248], ["N", 0.6667, 0.3333, 0.4248], ["N", 0.8333, 0.6667, 0.4248], ["N", 0.8333, 0.1667, 0.4248], ["Ga", 0.0, 0.5, 0.3825], ["Ga", 0.1667, 0.8333, 0.3825], ["Ga", 0.0, 0.0, 0.3825], ["Ga", 0.1667, 0.3333, 0.3825], ["Ga", 0.3333, 0.6667, 0.3825], ["Ga", 0.3333, 0.1667, 0.3825], ["Ga", 0.5, 0.5, 0.3825], ["Ga", 0.6667, 0.8333, 0.3825], ["Ga", 0.5, 0.0, 0.3825], ["Ga", 0.6667, 0.3333, 0.3825], ["Ga", 0.8333, 0.6667, 0.3825], ["Ga", 0.8333, 0.1667, 0.3825], ["N", 0.1667, 0.6667, 0.3686], ["N", 0.3333, 1.0, 0.3686], ["N", 0.1667, 0.1667, 0.3686], ["N", 0.3333, 0.5, 0.3686], ["N", 0.5, 0.8333, 0.3686], ["N", 0.5, 0.3333, 0.3686], ["N", 0.6667, 0.6667, 0.3686], ["N", 0.8333, 1.0, 0.3686], ["N", 0.6667, 0.1667, 0.3686], ["N", 0.8333, 0.5, 0.3686], ["N", 0.0, 0.8333, 0.3686], ["N", 1.0, 0.3333, 0.3686], ["H", 0.3333, 1.0, 0.3465], ["H", 0.1667, 0.1667, 0.3465], ["H", 0.3333, 0.5, 0.3465], ["H", 0.5, 0.8333, 0.3465], ["H", 0.6667, 0.6667, 0.3465], ["H", 0.6667, 0.1667, 0.3465], ["H", 0.8333, 0.5, 0.3465], ["H", 0.0, 0.8333, 0.3465], ["H", 1.0, 0.3333, 0.3465], ["Ga", 0.9939, 0.4961, 0.0011], ["Ga", 0.1568, 0.8252, 0.997], ["Ga", 0.0073, 0.9973, 0.001], ["Ga", 0.1724, 0.339, 0.9984], ["Ga", 0.3264, 0.668, 0.0003], ["Ga", 0.3327, 0.1666, 0.999], ["Ga", 0.499, 0.4966, 0.0032], ["Ga", 0.6652, 0.8356, 0.0025], ["Ga", 0.502, 0.0044, 0.9977], ["Ga", 0.663, 0.3321, 0.0015], ["Ga", 0.8305, 0.6672, 0.0023], ["Ga", 0.8416, 0.1638, 0.0006], ["N", 0.1588, 0.664, 0.0145], ["N", 0.3279, 0.9948, 0.0112], ["N", 0.1699, 0.1719, 0.0133], ["N", 0.3348, 0.5048, 0.0142], ["N", 0.4952, 0.836, 0.0133], ["N", 0.4972, 0.328, 0.0152], ["N", 0.6623, 0.6659, 0.015], ["N", 0.8389, 0.9971, 0.0151], ["N", 0.6722, 0.1672, 0.0129], ["N", 0.8284, 0.4976, 0.0144], ["N", 0.9997, 0.8286, 0.0157], ["N", 0.0041, 0.3344, 0.0135], ["Ga", 0.1655, 0.6672, 0.0562], ["Ga", 0.3318, 0.9983, 0.0548], ["Ga", 0.1674, 0.1679, 0.0558], ["Ga", 0.3327, 0.5007, 0.0563], ["Ga", 0.4987, 0.8339, 0.0559], ["Ga", 0.4993, 0.3319, 0.057], ["Ga", 0.6665, 0.6669, 0.057], ["Ga", 0.8348, 0.9998, 0.0568], ["Ga", 0.6673, 0.1661, 0.0558], ["Ga", 0.8331, 0.4999, 0.0566], ["Ga", 0.001, 0.833, 0.0568], ["Ga", 0.0011, 0.3336, 0.056], ["N", 0.0, 0.5, 0.0701], ["N", 0.1667, 0.8333, 0.0701], ["N", 0.0, 0.0, 0.0701], ["N", 0.1667, 0.3333, 0.0701], ["N", 0.3333, 0.6667, 0.0701], ["N", 0.3333, 0.1667, 0.0701], ["N", 0.5, 0.5, 0.0701], ["N", 0.6667, 0.8333, 0.0701], ["N", 0.5, 0.0, 0.0701], ["N", 0.6667, 0.3333, 0.0701], ["N", 0.8333, 0.6667, 0.0701], ["N", 0.8333, 0.1667, 0.0701], ["Ga", 0.0, 0.5, 0.1124], ["Ga", 0.1667, 0.8333, 0.1124], ["Ga", 0.0, 0.0, 0.1124], ["Ga", 0.1667, 0.3333, 0.1124], ["Ga", 0.3333, 0.6667, 0.1124], ["Ga", 0.3333, 0.1667, 0.1124], ["Ga", 0.5, 0.5, 0.1124], ["Ga", 0.6667, 0.8333, 0.1124], ["Ga", 0.5, 0.0, 0.1124], ["Ga", 0.6667, 0.3333, 0.1124], ["Ga", 0.8333, 0.6667, 0.1124], ["Ga", 0.8333, 0.1667, 0.1124], ["N", 0.1667, 0.6667, 0.1263], ["N", 0.3333, 1.0, 0.1263], ["N", 0.1667, 0.1667, 0.1263], ["N", 0.3333, 0.5, 0.1263], ["N", 0.5, 0.8333, 0.1263], ["N", 0.5, 0.3333, 0.1263], ["N", 0.6667, 0.6667, 0.1263], ["N", 0.8333, 1.0, 0.1263], ["N", 0.6667, 0.1667, 0.1263], ["N", 0.8333, 0.5, 0.1263], ["N", 0.0, 0.8333, 0.1263], ["N", 1.0, 0.3333, 0.1263], ["Ga", 0.1667, 0.6667, 0.1687], ["Ga", 0.3333, 1.0, 0.1687], ["Ga", 0.1667, 0.1667, 0.1687], ["Ga", 0.3333, 0.5, 0.1687], ["Ga", 0.5, 0.8333, 0.1687], ["Ga", 0.5, 0.3333, 0.1687], ["Ga", 0.6667, 0.6667, 0.1687], ["Ga", 0.8333, 1.0, 0.1687], ["Ga", 0.6667, 0.1667, 0.1687], ["Ga", 0.8333, 0.5, 0.1687], ["Ga", 0.0, 0.8333, 0.1687], ["Ga", 1.0, 0.3333, 0.1687], ["N", 0.0, 0.5, 0.1825], ["N", 0.1667, 0.8333, 0.1825], ["N", 0.0, 0.0, 0.1825], ["N", 0.1667, 0.3333, 0.1825], ["N", 0.3333, 0.6667, 0.1825], ["N", 0.3333, 0.1667, 0.1825], ["N", 0.5, 0.5, 0.1825], ["N", 0.6667, 0.8333, 0.1825], ["N", 0.5, 0.0, 0.1825], ["N", 0.6667, 0.3333, 0.1825], ["N", 0.8333, 0.6667, 0.1825], ["N", 0.8333, 0.1667, 0.1825], ["Ga", 0.0, 0.5, 0.2249], ["Ga", 0.1667, 0.8333, 0.2249], ["Ga", 0.0, 0.0, 0.2249], ["Ga", 0.1667, 0.3333, 0.2249], ["Ga", 0.3333, 0.6667, 0.2249], ["Ga", 0.3333, 0.1667, 0.2249], ["Ga", 0.5, 0.5, 0.2249], ["Ga", 0.6667, 0.8333, 0.2249], ["Ga", 0.5, 0.0, 0.2249], ["Ga", 0.6667, 0.3333, 0.2249], ["Ga", 0.8333, 0.6667, 0.2249], ["Ga", 0.8333, 0.1667, 0.2249], ["N", 0.1667, 0.6667, 0.2387], ["N", 0.3333, 1.0, 0.2387], ["N", 0.1667, 0.1667, 0.2387], ["N", 0.3333, 0.5, 0.2387], ["N", 0.5, 0.8333, 0.2387], ["N", 0.5, 0.3333, 0.2387], ["N", 0.6667, 0.6667, 0.2387], ["N", 0.8333, 1.0, 0.2387], ["N", 0.6667, 0.1667, 0.2387], ["N", 0.8333, 0.5, 0.2387], ["N", 0.0, 0.8333, 0.2387], ["N", 1.0, 0.3333, 0.2387], ["H", 0.3333, 1.0, 0.2608], ["H", 0.1667, 0.1667, 0.2608], ["H", 0.3333, 0.5, 0.2608], ["H", 0.5, 0.8333, 0.2608], ["H", 0.6667, 0.6667, 0.2608], ["H", 0.6667, 0.1667, 0.2608], ["H", 0.8333, 0.5, 0.2608], ["H", 0.0, 0.8333, 0.2608], ["H", 1.0, 0.3333, 0.2608], ["Be", 0.1202, 0.7769, 0.7085], ["O", 0.3219, 0.2518, 0.6901], ["Be", 0.4483, 0.2749, 0.776], ["La", 0.9019, 0.7546, 0.8603], ["O", 0.8253, 0.9626, 0.9204], ["Be", 0.3046, 0.6675, 0.7037], ["La", 0.0237, 0.2972, 0.9234], ["O", 0.6288, 0.6733, 0.6976], ["Be", 0.1981, 0.662, 0.8295], ["Be", 0.6493, 0.1923, 0.7876], ["O", 0.5452, 0.8999, 0.8078], ["Be", 0.1322, 0.4383, 0.8122], ["O", 0.2109, 0.3553, 0.8217], ["Be", 0.4073, 0.7822, 0.743], ["Be", 0.6852, 0.4078, 0.7517], ["O", 0.8376, 0.7665, 0.7434], ["O", 0.003, 0.944, 0.6519], ["O", 0.422, 0.4843, 0.8618], ["Be", 0.6481, 0.92, 0.779], ["O", 0.6373, 0.9649, 0.8583], ["O", 0.0681, 0.7009, 0.745], ["O", 0.2556, 0.9818, 0.924], ["La", 0.536, 0.7264, 0.8473], ["O", 0.9958, 0.4405, 0.7272], ["O", 0.9688, 0.4784, 0.96], ["Be", 0.8753, 0.4606, 0.7169], ["Be", 0.6152, 0.0193, 0.8292], ["O", 0.1587, 0.2834, 0.8755], ["La", 0.6413, 0.2139, 0.6746], ["Be", 0.3377, 0.3267, 0.6577], ["O", 0.1026, 0.7585, 0.9563], ["O", 0.6651, 0.6511, 0.8826], ["O", 0.0256, 0.0411, 0.7556], ["O", 0.3553, 0.1856, 0.9579], ["Be", 0.949, 0.7895, 0.6641], ["O", 0.6572, 0.3483, 0.9597], ["O", 0.6699, 0.8625, 0.9635], ["O", 0.2088, 0.3522, 0.6478], ["Be", 0.1915, 0.0756, 0.9434], ["O", 0.0913, 0.2527, 0.7141], ["Be", 0.4071, 0.8081, 0.7904], ["La", 0.0702, 0.0329, 0.704], ["O", 0.1587, 0.5729, 0.9166], ["O", 0.4263, 0.833, 0.7091], ["O", 0.6424, 0.774, 0.6462], ["O", 0.8818, 0.167, 0.8814], ["La", 0.6509, 0.9177, 0.6826], ["Be", 0.1161, 0.6224, 0.9494], ["Be", 0.2467, 0.8279, 0.861], ["Be", 0.255, 0.5541, 0.7734], ["O", 0.3725, 0.5034, 0.7752], ["Be", 0.1615, 0.0713, 0.771], ["La", 0.348, 0.1113, 0.8301], ["Be", 0.5104, 0.356, 0.9456], ["O", 0.8378, 0.4289, 0.6857], ["Be", 0.489, 0.2779, 0.892], ["La", 0.0221, 0.3592, 0.6791], ["Be", 0.816, 0.3925, 0.9481], ["Be", 0.3579, 0.9333, 0.6559], ["Be", 0.8853, 0.9021, 0.7607], ["O", 0.1299, 0.7614, 0.8879], ["Be", 0.788, 0.9961, 0.9502], ["O", 0.8101, 0.5258, 0.7354], ["O", 0.3709, 0.9808, 0.8682], ["O", 0.776, 0.2713, 0.927], ["O", 0.3608, 0.8737, 0.7644], ["Be", 0.3414, 0.0514, 0.8947], ["O", 0.2939, 0.6625, 0.8019], ["O", 0.3762, 0.0372, 0.6801], ["O", 0.1079, 0.0082, 0.8285], ["O", 0.2894, 0.6332, 0.6444], ["O", 0.4605, 0.3575, 0.8077], ["Be", 0.6207, 0.2003, 0.9419], ["O", 0.5358, 0.3762, 0.7507], ["Be", 0.3805, 0.9711, 0.7111], ["Be", 0.4508, 0.0373, 0.7608], ["O", 0.4946, 0.472, 0.9633], ["Be", 0.3234, 0.5238, 0.6582], ["O", 0.3627, 0.2096, 0.6424], ["O", 0.7277, 0.4745, 0.8221], ["O", 0.1184, 0.1247, 0.9204], ["O", 0.853, 0.6544, 0.6473], ["O", 0.7037, 0.3821, 0.6416], ["O", 0.0982, 0.4227, 0.7794], ["O", 0.4685, 0.5001, 0.6499], ["Be", 0.654, 0.1133, 0.7361], ["La", 0.9335, 0.5472, 0.7918], ["O", 0.1627, 0.6676, 0.694], ["O", 0.2811, 0.6954, 0.861], ["O", 0.2104, 0.3718, 0.9588], ["O", 0.5074, 0.9807, 0.645], ["La", 0.9465, 0.2244, 0.7519], ["La", 0.9811, 0.1092, 0.8378], ["Be", 0.9831, 0.9729, 0.9121], ["Be", 0.3242, 0.3651, 0.7958], ["Be", 0.1662, 0.666, 0.6569], ["O", 0.515, 0.058, 0.9592], ["Be", 0.6623, 0.3281, 0.8354], ["O", 0.7906, 0.9151, 0.7836], ["O", 0.0598, 0.5072, 0.8283], ["O", 0.4811, 0.1475, 0.7841], ["Be", 0.6037, 0.4938, 0.811], ["O", 0.9558, 0.9795, 0.8779], ["O", 0.7474, 0.3352, 0.7718], ["Be", 0.3449, 0.1503, 0.6723], ["O", 0.2285, 0.9235, 0.7229], ["O", 0.9205, 0.7569, 0.8053], ["Be", 0.528, 0.5043, 0.8852], ["O", 0.6659, 0.1834, 0.8242], ["O", 0.2783, 0.226, 0.7733], ["La", 0.3669, 0.4177, 0.7263], ["O", 0.82, 0.1695, 0.6511], ["O", 0.7634, 0.1614, 0.7123], ["Be", 0.7835, 0.7887, 0.8052], ["O", 0.2106, 0.8222, 0.6453], ["O", 0.1639, 0.7977, 0.8294], ["La", 0.6676, 0.6907, 0.9326], ["O", 0.2715, 0.6616, 0.9625], ["O", 0.5076, 0.0879, 0.7293], ["O", 0.3123, 0.5378, 0.6914], ["Be", 0.91, 0.6874, 0.7318], ["La", 0.6626, 0.1491, 0.8826], ["Be", 0.271, 0.3832, 0.8541], ["O", 0.9819, 0.7707, 0.697], ["O", 0.0124, 0.5357, 0.6449], ["O", 0.785, 0.844, 0.8367], ["O", 0.4131, 0.5866, 0.9265], ["Be", 0.1162, 0.5938, 0.7314], ["O", 0.8347, 0.6955, 0.9635], ["Be", 0.9845, 0.8073, 0.9522], ["O", 0.5222, 0.4078, 0.9118], ["Be", 0.202, 0.8586, 0.7555], ["O", 0.1765, 0.9439, 0.7801], ["Be", 0.3978, 0.0751, 0.9419], ["Be", 0.203, 0.1942, 0.8923], ["O", 0.9768, 0.8295, 0.9179], ["O", 0.5029, 0.1649, 0.9151], ["O", 0.5802, 0.2924, 0.8636], ["Be", 0.5957, 0.6396, 0.6653], ["O", 0.0706, 0.9715, 0.9655], ["O", 0.3253, 0.1773, 0.8822], ["Be", 0.7591, 0.7738, 0.716], ["Be", 0.3634, 0.4661, 0.9484], ["Be", 0.2997, 0.6182, 0.9331], ["O", 0.6767, 0.0753, 0.7674], ["Be", 0.8506, 0.5086, 0.6559], ["Be", 0.1831, 0.6553, 0.8881], ["O", 0.2682, 0.6239, 0.741], ["O", 0.829, 0.9336, 0.7078], ["Be", 0.0872, 0.8703, 0.809], ["O", 0.5249, 0.7729, 0.7629], ["Be", 0.5161, 0.6413, 0.7787], ["Be", 0.8508, 0.0218, 0.8901], ["O", 0.8778, 0.1429, 0.9625], ["O", 0.6212, 0.6411, 0.8016], ["Be", 0.1241, 0.8339, 0.9167]]}, "structure_after_r2scan": {"lattice_angstrom": [[9.567, 5.524, 0.0], [-9.567, 5.524, 0.0], [0.0, 0.0, 46.198]], "sites_fractional": [["Ga", 0.0049, 0.5052, 0.6053], ["Ga", 0.1714, 0.8326, 0.606], ["Ga", 0.0008, 0.9912, 0.6122], ["Ga", 0.1714, 0.3341, 0.6077], ["Ga", 0.3314, 0.6661, 0.6056], ["Ga", 0.3375, 0.1701, 0.6041], ["Ga", 0.5006, 0.5007, 0.6079], ["Ga", 0.6653, 0.8253, 0.6074], ["Ga", 0.5059, 0.9987, 0.6052], ["Ga", 0.6719, 0.3406, 0.6034], ["Ga", 0.8375, 0.6644, 0.6071], ["Ga", 0.8324, 0.1665, 0.6109], ["N", 0.1694, 0.6686, 0.591], ["N", 0.338, 0.0022, 0.593], ["N", 0.1622, 0.1617, 0.5947], ["N", 0.3358, 0.4998, 0.5928], ["N", 0.502, 0.83, 0.5927], ["N", 0.503, 0.3389, 0.5918], ["N", 0.6693, 0.6619, 0.5935], ["N", 0.8353, 0.9983, 0.5967], ["N", 0.6707, 0.1686, 0.5933], ["N", 0.8407, 0.5043, 0.5909], ["N", 0.0039, 0.8332, 0.5939], ["N", 0.0018, 0.3322, 0.5953], ["Ga", 0.1668, 0.667, 0.55], ["Ga", 0.3337, 0.9999, 0.5508], ["Ga", 0.1642, 0.1652, 0.5519], ["Ga", 0.3338, 0.4998, 0.551], ["Ga", 0.5003, 0.8324, 0.5508], ["Ga", 0.5006, 0.3352, 0.5503], ["Ga", 0.6668, 0.6654, 0.5513], ["Ga", 0.8344, 0.0003, 0.5529], ["Ga", 0.668, 0.1669, 0.5511], ["Ga", 0.835, 0.5017, 0.5499], ["Ga", 0.0004, 0.8338, 0.5517], ["Ga", 0.9998, 0.3327, 0.5521], ["N", 0.0, 0.5, 0.5373], ["N", 0.1667, 0.8333, 0.5373], ["N", 0.0, 0.0, 0.5373], ["N", 0.1667, 0.3333, 0.5373], ["N", 0.3333, 0.6667, 0.5373], ["N", 0.3333, 0.1667, 0.5373], ["N", 0.5, 0.5, 0.5373], ["N", 0.6667, 0.8333, 0.5373], ["N", 0.5, 0.0, 0.5373], ["N", 0.6667, 0.3333, 0.5373], ["N", 0.8333, 0.6667, 0.5373], ["N", 0.8333, 0.1667, 0.5373], ["Ga", 0.0, 0.5, 0.4949], ["Ga", 0.1667, 0.8333, 0.4949], ["Ga", 0.0, 0.0, 0.4949], ["Ga", 0.1667, 0.3333, 0.4949], ["Ga", 0.3333, 0.6667, 0.4949], ["Ga", 0.3333, 0.1667, 0.4949], ["Ga", 0.5, 0.5, 0.4949], ["Ga", 0.6667, 0.8333, 0.4949], ["Ga", 0.5, 0.0, 0.4949], ["Ga", 0.6667, 0.3333, 0.4949], ["Ga", 0.8333, 0.6667, 0.4949], ["Ga", 0.8333, 0.1667, 0.4949], ["N", 0.1667, 0.6667, 0.481], ["N", 0.3333, 1.0, 0.481], ["N", 0.1667, 0.1667, 0.481], ["N", 0.3333, 0.5, 0.481], ["N", 0.5, 0.8333, 0.481], ["N", 0.5, 0.3333, 0.481], ["N", 0.6667, 0.6667, 0.481], ["N", 0.8333, 1.0, 0.481], ["N", 0.6667, 0.1667, 0.481], ["N", 0.8333, 0.5, 0.481], ["N", 0.0, 0.8333, 0.481], ["N", 1.0, 0.3333, 0.481], ["Ga", 0.1667, 0.6667, 0.4387], ["Ga", 0.3333, 1.0, 0.4387], ["Ga", 0.1667, 0.1667, 0.4387], ["Ga", 0.3333, 0.5, 0.4387], ["Ga", 0.5, 0.8333, 0.4387], ["Ga", 0.5, 0.3333, 0.4387], ["Ga", 0.6667, 0.6667, 0.4387], ["Ga", 0.8333, 1.0, 0.4387], ["Ga", 0.6667, 0.1667, 0.4387], ["Ga", 0.8333, 0.5, 0.4387], ["Ga", 0.0, 0.8333, 0.4387], ["Ga", 1.0, 0.3333, 0.4387], ["N", 0.0, 0.5, 0.4248], ["N", 0.1667, 0.8333, 0.4248], ["N", 0.0, 0.0, 0.4248], ["N", 0.1667, 0.3333, 0.4248], ["N", 0.3333, 0.6667, 0.4248], ["N", 0.3333, 0.1667, 0.4248], ["N", 0.5, 0.5, 0.4248], ["N", 0.6667, 0.8333, 0.4248], ["N", 0.5, 0.0, 0.4248], ["N", 0.6667, 0.3333, 0.4248], ["N", 0.8333, 0.6667, 0.4248], ["N", 0.8333, 0.1667, 0.4248], ["Ga", 0.0, 0.5, 0.3825], ["Ga", 0.1667, 0.8333, 0.3825], ["Ga", 0.0, 0.0, 0.3825], ["Ga", 0.1667, 0.3333, 0.3825], ["Ga", 0.3333, 0.6667, 0.3825], ["Ga", 0.3333, 0.1667, 0.3825], ["Ga", 0.5, 0.5, 0.3825], ["Ga", 0.6667, 0.8333, 0.3825], ["Ga", 0.5, 0.0, 0.3825], ["Ga", 0.6667, 0.3333, 0.3825], ["Ga", 0.8333, 0.6667, 0.3825], ["Ga", 0.8333, 0.1667, 0.3825], ["N", 0.1667, 0.6667, 0.3686], ["N", 0.3333, 1.0, 0.3686], ["N", 0.1667, 0.1667, 0.3686], ["N", 0.3333, 0.5, 0.3686], ["N", 0.5, 0.8333, 0.3686], ["N", 0.5, 0.3333, 0.3686], ["N", 0.6667, 0.6667, 0.3686], ["N", 0.8333, 1.0, 0.3686], ["N", 0.6667, 0.1667, 0.3686], ["N", 0.8333, 0.5, 0.3686], ["N", 0.0, 0.8333, 0.3686], ["N", 1.0, 0.3333, 0.3686], ["H", 0.3333, 1.0, 0.3465], ["H", 0.1667, 0.1667, 0.3465], ["H", 0.3333, 0.5, 0.3465], ["H", 0.5, 0.8333, 0.3465], ["H", 0.6667, 0.6667, 0.3465], ["H", 0.6667, 0.1667, 0.3465], ["H", 0.8333, 0.5, 0.3465], ["H", 0.0, 0.8333, 0.3465], ["H", 1.0, 0.3333, 0.3465], ["Ga", 0.9932, 0.4972, 0.001], ["Ga", 0.155, 0.8242, 0.9982], ["Ga", 0.0034, 0.9978, 0.0012], ["Ga", 0.1715, 0.3396, 0.9982], ["Ga", 0.3251, 0.6692, 0.0004], ["Ga", 0.3282, 0.1644, 0.9997], ["Ga", 0.4983, 0.4979, 0.003], ["Ga", 0.6639, 0.8382, 0.0026], ["Ga", 0.4994, 0.0061, 0.9975], ["Ga", 0.6615, 0.3341, 0.0016], ["Ga", 0.8294, 0.6687, 0.0017], ["Ga", 0.841, 0.1659, 0.0006], ["N", 0.1575, 0.6632, 0.015], ["N", 0.3263, 0.9945, 0.0121], ["N", 0.1665, 0.1718, 0.0136], ["N", 0.3342, 0.5057, 0.014], ["N", 0.4938, 0.8376, 0.0133], ["N", 0.4951, 0.3286, 0.0149], ["N", 0.6617, 0.6679, 0.0148], ["N", 0.8368, 0.9991, 0.0153], ["N", 0.6709, 0.1692, 0.0127], ["N", 0.8278, 0.4994, 0.0143], ["N", 0.9977, 0.8298, 0.0158], ["N", 0.0038, 0.3361, 0.0136], ["Ga", 0.1653, 0.6669, 0.0564], ["Ga", 0.3317, 0.9982, 0.055], ["Ga", 0.1667, 0.1679, 0.0558], ["Ga", 0.3326, 0.5007, 0.0561], ["Ga", 0.4983, 0.8341, 0.0558], ["Ga", 0.499, 0.332, 0.0569], ["Ga", 0.6665, 0.6672, 0.0568], ["Ga", 0.8347, 0.0001, 0.0568], ["Ga", 0.6671, 0.1663, 0.0557], ["Ga", 0.8332, 0.5003, 0.0565], ["Ga", 0.0006, 0.833, 0.0568], ["Ga", 0.0013, 0.3339, 0.0559], ["N", 0.0, 0.5, 0.0701], ["N", 0.1667, 0.8333, 0.0701], ["N", 0.0, 0.0, 0.0701], ["N", 0.1667, 0.3333, 0.0701], ["N", 0.3333, 0.6667, 0.0701], ["N", 0.3333, 0.1667, 0.0701], ["N", 0.5, 0.5, 0.0701], ["N", 0.6667, 0.8333, 0.0701], ["N", 0.5, 0.0, 0.0701], ["N", 0.6667, 0.3333, 0.0701], ["N", 0.8333, 0.6667, 0.0701], ["N", 0.8333, 0.1667, 0.0701], ["Ga", 0.0, 0.5, 0.1124], ["Ga", 0.1667, 0.8333, 0.1124], ["Ga", 0.0, 0.0, 0.1124], ["Ga", 0.1667, 0.3333, 0.1124], ["Ga", 0.3333, 0.6667, 0.1124], ["Ga", 0.3333, 0.1667, 0.1124], ["Ga", 0.5, 0.5, 0.1124], ["Ga", 0.6667, 0.8333, 0.1124], ["Ga", 0.5, 0.0, 0.1124], ["Ga", 0.6667, 0.3333, 0.1124], ["Ga", 0.8333, 0.6667, 0.1124], ["Ga", 0.8333, 0.1667, 0.1124], ["N", 0.1667, 0.6667, 0.1263], ["N", 0.3333, 1.0, 0.1263], ["N", 0.1667, 0.1667, 0.1263], ["N", 0.3333, 0.5, 0.1263], ["N", 0.5, 0.8333, 0.1263], ["N", 0.5, 0.3333, 0.1263], ["N", 0.6667, 0.6667, 0.1263], ["N", 0.8333, 1.0, 0.1263], ["N", 0.6667, 0.1667, 0.1263], ["N", 0.8333, 0.5, 0.1263], ["N", 0.0, 0.8333, 0.1263], ["N", 1.0, 0.3333, 0.1263], ["Ga", 0.1667, 0.6667, 0.1687], ["Ga", 0.3333, 1.0, 0.1687], ["Ga", 0.1667, 0.1667, 0.1687], ["Ga", 0.3333, 0.5, 0.1687], ["Ga", 0.5, 0.8333, 0.1687], ["Ga", 0.5, 0.3333, 0.1687], ["Ga", 0.6667, 0.6667, 0.1687], ["Ga", 0.8333, 1.0, 0.1687], ["Ga", 0.6667, 0.1667, 0.1687], ["Ga", 0.8333, 0.5, 0.1687], ["Ga", 0.0, 0.8333, 0.1687], ["Ga", 1.0, 0.3333, 0.1687], ["N", 0.0, 0.5, 0.1825], ["N", 0.1667, 0.8333, 0.1825], ["N", 0.0, 0.0, 0.1825], ["N", 0.1667, 0.3333, 0.1825], ["N", 0.3333, 0.6667, 0.1825], ["N", 0.3333, 0.1667, 0.1825], ["N", 0.5, 0.5, 0.1825], ["N", 0.6667, 0.8333, 0.1825], ["N", 0.5, 0.0, 0.1825], ["N", 0.6667, 0.3333, 0.1825], ["N", 0.8333, 0.6667, 0.1825], ["N", 0.8333, 0.1667, 0.1825], ["Ga", 0.0, 0.5, 0.2249], ["Ga", 0.1667, 0.8333, 0.2249], ["Ga", 0.0, 0.0, 0.2249], ["Ga", 0.1667, 0.3333, 0.2249], ["Ga", 0.3333, 0.6667, 0.2249], ["Ga", 0.3333, 0.1667, 0.2249], ["Ga", 0.5, 0.5, 0.2249], ["Ga", 0.6667, 0.8333, 0.2249], ["Ga", 0.5, 0.0, 0.2249], ["Ga", 0.6667, 0.3333, 0.2249], ["Ga", 0.8333, 0.6667, 0.2249], ["Ga", 0.8333, 0.1667, 0.2249], ["N", 0.1667, 0.6667, 0.2387], ["N", 0.3333, 1.0, 0.2387], ["N", 0.1667, 0.1667, 0.2387], ["N", 0.3333, 0.5, 0.2387], ["N", 0.5, 0.8333, 0.2387], ["N", 0.5, 0.3333, 0.2387], ["N", 0.6667, 0.6667, 0.2387], ["N", 0.8333, 1.0, 0.2387], ["N", 0.6667, 0.1667, 0.2387], ["N", 0.8333, 0.5, 0.2387], ["N", 0.0, 0.8333, 0.2387], ["N", 1.0, 0.3333, 0.2387], ["H", 0.3333, 1.0, 0.2608], ["H", 0.1667, 0.1667, 0.2608], ["H", 0.3333, 0.5, 0.2608], ["H", 0.5, 0.8333, 0.2608], ["H", 0.6667, 0.6667, 0.2608], ["H", 0.6667, 0.1667, 0.2608], ["H", 0.8333, 0.5, 0.2608], ["H", 0.0, 0.8333, 0.2608], ["H", 1.0, 0.3333, 0.2608], ["Be", 0.1169, 0.7823, 0.7081], ["O", 0.3201, 0.2574, 0.6901], ["Be", 0.4454, 0.2853, 0.7761], ["La", 0.8947, 0.7593, 0.8591], ["O", 0.8207, 0.9688, 0.9201], ["Be", 0.3019, 0.6742, 0.7036], ["La", 0.0241, 0.3057, 0.9229], ["O", 0.6286, 0.6836, 0.6976], ["Be", 0.1951, 0.6722, 0.8291], ["Be", 0.6446, 0.2028, 0.7873], ["O", 0.5383, 0.9116, 0.8072], ["Be", 0.1265, 0.4453, 0.8128], ["O", 0.2088, 0.3669, 0.8227], ["Be", 0.4043, 0.79, 0.743], ["Be", 0.6819, 0.4179, 0.7518], ["O", 0.8387, 0.7799, 0.743], ["O", 0.0024, 0.9486, 0.6519], ["O", 0.4205, 0.4958, 0.862], ["Be", 0.6433, 0.9293, 0.7785], ["O", 0.6319, 0.975, 0.8577], ["O", 0.0656, 0.7085, 0.7446], ["O", 0.2501, 0.9824, 0.9224], ["La", 0.5301, 0.7368, 0.8464], ["O", 0.9921, 0.4482, 0.7275], ["O", 0.9689, 0.4818, 0.9598], ["Be", 0.8714, 0.468, 0.7171], ["Be", 0.6093, 0.03, 0.8288], ["O", 0.1592, 0.2994, 0.8776], ["La", 0.6378, 0.2221, 0.6747], ["Be", 0.3366, 0.3326, 0.6579], ["O", 0.0973, 0.7617, 0.9591], ["O", 0.6638, 0.6689, 0.882], ["O", 0.0225, 0.0537, 0.7562], ["O", 0.3286, 0.1666, 0.9597], ["Be", 0.9466, 0.7942, 0.664], ["O", 0.6592, 0.3579, 0.9596], ["O", 0.6706, 0.8732, 0.9639], ["O", 0.2075, 0.3568, 0.648], ["Be", 0.1772, 0.076, 0.9447], ["O", 0.0877, 0.2583, 0.7142], ["Be", 0.3984, 0.8187, 0.7907], ["La", 0.0674, 0.0381, 0.7042], ["O", 0.1595, 0.5877, 0.9163], ["O", 0.4226, 0.8399, 0.7091], ["O", 0.6406, 0.7788, 0.646], ["O", 0.8778, 0.1733, 0.8811], ["La", 0.6477, 0.9235, 0.6819], ["Be", 0.1162, 0.6323, 0.9501], ["Be", 0.2437, 0.8386, 0.8598], ["Be", 0.251, 0.5612, 0.7737], ["O", 0.3696, 0.5131, 0.7757], ["Be", 0.1578, 0.0819, 0.7716], ["La", 0.3456, 0.1221, 0.8298], ["Be", 0.5474, 0.3955, 0.9438], ["O", 0.8351, 0.4373, 0.6858], ["Be", 0.4885, 0.2901, 0.8921], ["La", 0.017, 0.3635, 0.6795], ["Be", 0.8166, 0.396, 0.9481], ["Be", 0.3561, 0.9386, 0.6557], ["Be", 0.8834, 0.914, 0.7608], ["O", 0.1207, 0.7665, 0.8854], ["Be", 0.7902, 0.0053, 0.9503], ["O", 0.806, 0.5353, 0.7352], ["O", 0.3666, 0.9912, 0.868], ["O", 0.7712, 0.2739, 0.9272], ["O", 0.356, 0.8822, 0.7642], ["Be", 0.3398, 0.0626, 0.8947], ["O", 0.2901, 0.6716, 0.8017], ["O", 0.373, 0.0423, 0.6797], ["O", 0.106, 0.0204, 0.8272], ["O", 0.2882, 0.6374, 0.6443], ["O", 0.4602, 0.3687, 0.8079], ["Be", 0.6137, 0.2048, 0.9417], ["O", 0.5323, 0.3854, 0.7505], ["Be", 0.3765, 0.9765, 0.7107], ["Be", 0.4444, 0.0461, 0.7604], ["O", 0.4979, 0.479, 0.9628], ["Be", 0.3205, 0.528, 0.6584], ["O", 0.3627, 0.2166, 0.6423], ["O", 0.7273, 0.4891, 0.823], ["O", 0.1122, 0.1277, 0.9203], ["O", 0.8528, 0.659, 0.6471], ["O", 0.7039, 0.3867, 0.6413], ["O", 0.0939, 0.4286, 0.7799], ["O", 0.4675, 0.5052, 0.6502], ["Be", 0.6495, 0.122, 0.7358], ["La", 0.9316, 0.559, 0.7914], ["O", 0.1605, 0.6738, 0.6939], ["O", 0.2805, 0.7076, 0.8605], ["O", 0.212, 0.3766, 0.9587], ["O", 0.5059, 0.9861, 0.6451], ["La", 0.9392, 0.23, 0.7519], ["La", 0.9716, 0.1122, 0.8368], ["Be", 0.9781, 0.977, 0.9119], ["Be", 0.3216, 0.3756, 0.7966], ["Be", 0.1648, 0.6706, 0.6568], ["O", 0.5088, 0.0643, 0.9592], ["Be", 0.6604, 0.3402, 0.8355], ["O", 0.7869, 0.9265, 0.7834], ["O", 0.0563, 0.5181, 0.8287], ["O", 0.4769, 0.1569, 0.7836], ["Be", 0.6025, 0.5059, 0.8112], ["O", 0.9535, 0.986, 0.8776], ["O", 0.7435, 0.3462, 0.772], ["Be", 0.3423, 0.1556, 0.6722], ["O", 0.2245, 0.9304, 0.7223], ["O", 0.9179, 0.7682, 0.8049], ["Be", 0.5304, 0.5208, 0.8847], ["O", 0.6603, 0.194, 0.8238], ["O", 0.2756, 0.2363, 0.7741], ["La", 0.3597, 0.4222, 0.7269], ["O", 0.8187, 0.173, 0.6511], ["O", 0.7602, 0.1734, 0.7122], ["Be", 0.7797, 0.7991, 0.8047], ["O", 0.2098, 0.8263, 0.6452], ["O", 0.1646, 0.8099, 0.8282], ["La", 0.6689, 0.7074, 0.9321], ["O", 0.2705, 0.6669, 0.9627], ["O", 0.5027, 0.0949, 0.729], ["O", 0.3108, 0.545, 0.6915], ["Be", 0.9063, 0.6967, 0.731], ["La", 0.6594, 0.1588, 0.8824], ["Be", 0.2677, 0.3955, 0.8552], ["O", 0.9781, 0.7754, 0.6969], ["O", 0.0113, 0.54, 0.6448], ["O", 0.7824, 0.8564, 0.8361], ["O", 0.4117, 0.5928, 0.9265], ["Be", 0.1135, 0.6008, 0.7316], ["O", 0.8275, 0.6917, 0.9627], ["Be", 0.9796, 0.8075, 0.9522], ["O", 0.5373, 0.4281, 0.9109], ["Be", 0.1972, 0.8667, 0.755], ["O", 0.1721, 0.9526, 0.7792], ["Be", 0.3864, 0.0789, 0.9425], ["Be", 0.1999, 0.2035, 0.893], ["O", 0.9708, 0.8312, 0.9174], ["O", 0.4979, 0.1761, 0.9156], ["O", 0.5796, 0.3041, 0.8638], ["Be", 0.5933, 0.6459, 0.6655], ["O", 0.0481, 0.9694, 0.9644], ["O", 0.3249, 0.1909, 0.8828], ["Be", 0.7563, 0.7859, 0.7161], ["Be", 0.3646, 0.4707, 0.948], ["Be", 0.2985, 0.6256, 0.9331], ["O", 0.6739, 0.0859, 0.7671], ["Be", 0.8498, 0.5138, 0.6557], ["Be", 0.1807, 0.6655, 0.8873], ["O", 0.2649, 0.6313, 0.7412], ["O", 0.8264, 0.9458, 0.7079], ["Be", 0.0851, 0.8813, 0.8083], ["O", 0.524, 0.7825, 0.7622], ["Be", 0.5138, 0.6512, 0.7782], ["Be", 0.8487, 0.0289, 0.8897], ["O", 0.8806, 0.151, 0.9625], ["O", 0.6194, 0.6519, 0.8012], ["Be", 0.1184, 0.8456, 0.9126]]}, "definitions": "The barrier for holes is the channel's valence edge less the insulator's, and that for electrons is the insulator's conduction edge less the channel's. By our own rule, the glass's valence edge passes over one filled level for every 20 anions, which in oxides usually puts it 0.2 to 0.7 eV under the highest, and with nitrogen can put it further. Its conduction edge passes over up to as many empty levels that are spread over fewer than ten atoms.", "run_times": ["r²SCAN and HSE06 on the channel's crystal (4 atoms): 11 s on 16 vCPUs (Intel Xeon).", "melt, quench and vibrations of the glass with PET-MAD, 6 runs (126 atoms): 3,064 to 4,142 s each on 4 vCPUs (AMD EPYC).", "r²SCAN relaxation of the glass in the DFT code, 6 runs (126 atoms): 111 to 193 s each on 16 vCPUs (AMD EPYC, Intel Xeon).", "levels of the glass in the DFT code, once with HSE06 and twice with dielectric-dependent PBE0, 6 runs (126 atoms): 184 to 277 s each on 16 vCPUs (AMD EPYC, Intel Xeon).", "melt and quench of the insulator on the channel with PET-MAD, 10 runs (324 atoms): 1,222 to 2,664 s each on 16 vCPUs (AMD EPYC, Intel Xeon).", "r²SCAN relaxation of the stack in the DFT code, 10 runs (414 atoms): 381 to 1,903 s each on 16 vCPUs (Intel Xeon)."]}